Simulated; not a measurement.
{"formula": "RbNaLaBr5", "space_group": "C2/c", "property": "orbital make-up of the electronic states", "method": {"name": "r²SCAN+rVV10, with Löwdin's projections of the states", "program": "our DFT code", "known_error": "In our tests on 61 crystals, our DFT code and VASP agreed within 0.05 eV on a centre and 1 point on a share nine times in ten, but another choice of orbitals often changes a share by 10 to 60% of itself, and typically moves a centre by 0.1 eV, or by 0.3 for an early metal's d and 0.7 for a metal's p."}, "notes": ["Our DFT code projects the states on free atoms' orbitals, made orthogonal by Löwdin's method, and our own script averages over energy, so counts and shares are approximate.", "A shell's centre is the mean energy of the middle 80% of its filled states, over all its element's atoms, and its marks are the means around their 10% and 90% points. Its count includes its share of the bonds, so a formally empty shell has one too.", "Energies are from the valence-band top, and states are counted down to −12 eV, or −17 for Rb 4p, La 5d and Br 4p. A shell may have gaps between its marks, so its centre is a mean and needn't be a level. Weight in a distant band can pull a mark far out, and the centre too.", "The shares of the highest filled and the lowest empty state are means over any states that are degenerate with them. Those within 0.3 eV can differ, since a flatter band nearby can outweigh that state.", "The rest of the states lies in shells that aren't named, such as most elements' outer s, or in no orbital, as between the atoms. Most metals' empty p shells aren't projected on, so their neighbours' counts and shares take in part of that weight.", "The d shell of La is wide enough to take in part of the neighbours' states, so its weight in the filled states can be too high.", "The f shell of La is empty in the free atom, so its count is mixed in from other states, and its weight in the filled states depends much on the projection.", "r²SCAN puts the empty f levels of La too low, so their share of the lowest empty states can be too high.", "These states are calculated without spin–orbit coupling, which would split Br 4p and Rb 4p.", "The remaining notes are on the crystal's structure and ground state.", "The gap of a halide in r²SCAN+rVV10 is typically 25 to 35% too narrow, by our tests."], "values": {"filled_shells": {"Rb 4p": {"electrons_per_atom": 6.0, "centre_eV": -9.01, "lower_mark_eV": -9.1, "upper_mark_eV": -9.0}, "La 5d": {"electrons_per_atom": 1.6, "centre_eV": null, "lower_mark_eV": null, "upper_mark_eV": -0.9}, "La 4f": {"electrons_per_atom": 0.2, "centre_eV": -0.66, "lower_mark_eV": -1.4, "upper_mark_eV": -0.3}, "Br 4p": {"electrons_per_atom": 5.5, "centre_eV": -0.94, "lower_mark_eV": -1.8, "upper_mark_eV": -0.3}}, "shares_within_0.3_eV_of_the_valence_band_top_percent": {"Br 4p": 97, "La 5d": 1, "La 4f": 1, "the rest": 1}, "shares_within_0.3_eV_of_the_conduction_band_bottom_percent": {"La 4f": 96, "La 5d": 2, "Br 4p": 1, "the rest": 1}, "shares_of_the_highest_filled_state_percent": {"Br 4p": 98, "La 4f": 2, "the rest": 1}, "shares_of_the_lowest_empty_state_percent": {"La 4f": 98, "the rest": 2}}, "structure": {"cell": {"a": 9.126, "b": 13.416, "c": 10.481, "beta": 107.22}, "sites": [["Rb", "4e", 0, 0.3642, 0.25], ["Na", "4e", 0, 0.6761, 0.25], ["La", "4a", 0, 0, 0], ["Br", "4e", 0, 0.1026, 0.25], ["Br", "8f", 0.1283, 0.1901, 0.6141], ["Br", "8f", 0.1823, 0.4363, 0.9674]], "relaxed_in": "r²SCAN+rVV10", "starting_structure": "a calculated one from the Alexandria database"}, "ground_state": {"method": "r²SCAN+rVV10", "program": "our DFT code", "energy_above_hull_meV_per_atom": 105, "magnetic_order": "none"}, "notes_on_the_results": {"notes": ["Part of La 5d lies far down, among the s bands, which pull its lower mark down to −12.7 eV, and can pull its centre too, which comes out at −2.63 eV, so neither is given as a value.", "The highest energy at which Rb 4p holds most of the states is −8.92 eV, and the next band begins 6.45 eV above that."]}, "run_times": {"this_property": ["Our DFT code, r²SCAN+rVV10 single point with density of states (16 atoms, 48 k-points, 384-point k-mesh for the density of states): 87 s on 16 vCPUs (Intel Xeon)."]}}